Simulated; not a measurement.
{"formula": "BaAg3Si", "space_group": "P4/nmm", "property": "Bader charges", "method": {"name": "r²SCAN, with Bader's analysis of the density", "program": "our DFT code", "known_error": "In our tests on over 100 crystals, our DFT code's and VASP's mean charges of an element differed by 0.01 e in the median, and by about 0.3 e at most, in perchlorates, where our DFT code's match a calculation with all the electrons."}, "notes": ["Sites are numbered by element in the order of the structure's list, and are given only where an element's atoms differ by 0.05 e or more.", "A Bader charge is not an oxidation state: in a salt it's usually smaller, and in an alloy it also counts how the atoms share the space.", "Our own script averages the atoms' charges, and gives any maximum of the density on a bond between two like atoms of a non-metal or metalloid to those atoms.", "Electrons between the atoms, as in an electride, count as an atom's unless the density has a maximum there."], "values": {"mean_charges_e": {"Ba": 1.29, "Ag": -0.34, "Si": -0.26}, "charges_of_unlike_sites_e": {"Ag1": -0.4, "Ag2": -0.32}, "mean_basin_volumes_Å3": {"Ba": 26.4, "Ag": 23.0, "Si": 20.5}}, "structure": {"origin_choice": 2, "cell": {"a": 6.427, "c": 5.608}, "sites": [["Ba", "2a", 0.75, 0.25, 0], ["Ag", "2c", 0.25, 0.25, 0.1884], ["Ag", "4e", 0, 0, 0.5], ["Si", "2c", 0.25, 0.25, 0.719]], "relaxed_in": "r²SCAN", "starting_structure": "a calculated one from the Open Quantum Materials Database"}, "ground_state": {"method": "r²SCAN", "program": "our DFT code", "energy_above_hull_meV_per_atom": 39, "magnetic_order": "none"}, "run_times": {"this_property": ["Our DFT code, r²SCAN single point with Bader charges (10 atoms, 384 k-points): 38 s on 4 vCPUs (AMD EPYC)."]}}